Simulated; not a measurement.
{"property": "how strain changes a hop's barrier", "host": "θ-Al2O3", "formula": "Al2O3", "defect": "an interstitial Si", "symbol": "Si_i", "method": "Plane-wave PAW DFT, in a supercell of 190 sites with one k-point away from Γ, Gaussian smearing of 0.01 eV and no symmetry, at 0 K and without vibrations, dispersion or spin–orbit coupling. The starts are the lowest form and the highest saddle of the lowest path for long-range travel that a search with elastic bands had found in r²SCAN, without strain and with an older build. r²SCAN relaxed the atoms to 0.005 eV/Å without strain, and to 0.01 at each strain of the series. The saddle, to twice those forces, came from a minimum-mode search that tested its curvature and order once but not its ends, and was mostly followed by relaxations across that mode and our own Newton steps along it. HSE06 and PBEsol each moved the atoms again, without strain. Each method has its own lattice and elastic constants, and its cutoff's middle is 570 eV in r²SCAN, 510 eV in HSE06 and 510 eV in PBEsol. Each relaxed cell was searched for lower electronic states. A strained one starts from the unstrained structure and magnetic order, so another form may come lower under strain. Dipoles come from the stress less the perfect supercell's, averaged over the defect's own symmetry.", "known_error": "This kind missed its check against measurements. The main methods missed five measured migration volumes, all small, by 93% of their mean size on average. Only one was in a host with a gap, germanium, where r²SCAN has the right sign but over twice the size. No saddle's anisotropy was checked. A migration volume can depend on the supercell's size, mostly in oxides and Ge. In r²SCAN a larger supercell changed 13 of 77 migration volumes by over 10% and 0.5 Å³, with a median of 19% among those. Ten of them were among the 32 in oxides, and two among the five in Ge.", "definitions": "Strain and stress are positive in tension. The conventional cell's a lies along x and its b in the plane of x and y, and tensors are listed as xx, yy, zz, yz, xz and xy. The elastic dipole is minus the formation energy's slope in the strain, with the atoms' chemical potentials fixed. The relaxation volume is that energy's slope in the pressure, where 1 Å³ is 6.24 meV/GPa. It's the crystal's change of volume at a fixed number of sites. An atom's listed neighbours are only its nearest, and may leave out bonds that are over about a tenth longer. The barrier is the saddle's energy over the lowest form's, which needn't lie beside it, and leaves out the defect's formation. The migration dipole is the saddle's less the mean over the lowest form's orientations, and a positive migration volume means that pressure raises the barrier. Under biaxial strain the crystal is a film on the named plane with a free face, and under uniaxial stress a bar along the named direction with free sides, both by linear elasticity.", "notes": ["This charge needn't be the stable one at a given Fermi level.", "Without strain, one such path runs only along one line, or any equivalent one, and the search found none as low that spreads further."], "host_crystal": {"space_group": "C2/m", "a_b_c_Å": {"r²SCAN": [11.809, 2.91, 5.621], "HSE06": [11.802, 2.908, 5.615], "PBEsol": [11.814, 2.919, 5.635]}, "β_in_r²SCAN_degrees": 104.1, "volume_per_atom_Å3": {"r²SCAN": 9.37, "HSE06": 9.35, "PBEsol": 9.42}, "bulk_modulus_GPa": {"r²SCAN": 203, "HSE06": 203, "PBEsol": 190}, "elastic_constants_in_r²SCAN_GPa": {"C11": 298, "C12": 123, "C13": 147, "C15": -30, "C22": 428, "C23": 71, "C25": 16, "C33": 444, "C35": 17, "C44": 83, "C46": 23, "C55": 113, "C66": 133}, "band_gap_eV": {"r²SCAN": 5.57, "HSE06": 6.6, "PBEsol": 4.55}, "gap_under_pressure_meV_per_GPa": {"r²SCAN": 44.9, "HSE06": 45.4, "PBEsol": 44.9}}, "lowest_form": {"charge": 0, "net_spin_μB": 0, "structure_in_r²SCAN": {"point_group_within_0.1_Å": "m", "in_words": "One Si lies between the sites, with 1 O at 1.66 Å and 1 Al at 2.26 Å. One O has 1 Si at 1.66 Å and 2 Al at 1.81 Å, and lies 0.50 Å from a site of O, which in the perfect crystal has 3 neighbours at a mean 1.83 Å. The host's other largest moves are Al by 0.49 Å and O by 0.36 Å.", "nearest_atoms_Å": ["O -0.71 0.00 0.44", "Si 0.71 0.00 -0.44", "Al -0.80 1.52 1.42", "Al -0.80 -1.52 1.42", "Al -0.79 0.01 -2.13", "O 0.59 0.01 -3.25"]}, "Bader_charges_and_volumes_in_r²SCAN": "Si +0.10 e and 14.6 Å³; O -1.74 e and 11.5 Å³; the perfect host's Al +2.59 e and 3.3 Å³; the perfect host's O -1.73 e and 13.4 Å³", "elastic_dipole_eV": {"r²SCAN": [24.4, 7.0, 46.0, 0.0, -5.3, 0.0], "HSE06": [24.1, 6.8, 45.4, 0.0, -5.2, 0.0], "PBEsol": [23.5, 7.0, 41.8, 0.0, -4.6, 0.0]}, "relaxation_volume_Å3": {"r²SCAN": 19.4, "HSE06": 19.1, "PBEsol": 19.2}}, "saddle": {"charge": 0, "net_spin_μB": 0, "structure_in_r²SCAN": {"point_group_within_0.1_Å": "-1", "in_words": "One Si lies between the sites, with 2 O at 1.80 Å and 2 Al at 2.26 Å. The host's other largest moves are Al by 0.32 Å, Al by 0.32 Å, O by 0.31 Å and O by 0.31 Å.", "nearest_atoms_Å": ["Si 0.00 0.00 0.00", "O 1.44 -0.74 -0.79", "O -1.44 0.74 0.79", "Al 1.64 -0.63 1.42", "Al -1.64 0.64 -1.42"]}, "Bader_charges_and_volumes_in_r²SCAN": "Si +0.15 e and 14.1 Å³", "elastic_dipole_eV": {"r²SCAN": [23.9, 3.3, 45.3, -3.2, -3.7, -2.1], "HSE06": [23.6, 3.0, 46.1, -2.9, -3.6, -1.8], "PBEsol": [23.0, 3.8, 39.7, -3.0, -3.0, -2.8]}, "relaxation_volume_Å3": {"r²SCAN": 18.2, "HSE06": 18.2, "PBEsol": 17.8}}, "hop": {"largest_moves_between_its_ends": "Si by (-0.2, 1.5, 0.2) Å", "barrier_eV": {"r²SCAN": 0.33, "HSE06": 0.32, "PBEsol": 0.26}, "migration_dipole_eV": {"r²SCAN": [-0.5, -3.7, -0.7, -3.2, 1.6, -2.1], "HSE06": [-0.5, -3.7, 0.7, -2.9, 1.5, -1.8], "PBEsol": [-0.5, -3.2, -2.1, -3.0, 1.6, -2.8]}, "migration_volume_Å3": {"r²SCAN": -1.2, "HSE06": -0.9, "PBEsol": -1.4}, "slopes_of_the_barrier": {"meV_per_%_of_biaxial_strain": {"(0 0 1)": {"r²SCAN": 35, "HSE06": 43, "PBEsol": 21}}, "meV_per_%_of_strain_under_uniaxial_stress": {"[1 0 0]": {"r²SCAN": -12, "HSE06": -7, "PBEsol": -15}}}, "classical_rates_with_an_assumed_prefactor_of_1e13_per_s": {"at_400_°C": {"log10_of_hops_per_s": {"r²SCAN": 10.5, "HSE06": 10.6, "PBEsol": 11.1}, "factor_at_1_GPa_of_pressure": {"r²SCAN": 1.1, "HSE06": 1.1, "PBEsol": 1.2}, "range_of_the_methods_in_decades": 0.6}}}, "agreement_of_the_methods": "Each of the defect's volumes and slopes has 3 methods. Of the 5 that aren't close to zero, they agree on every sign, and their range is a median 36% of the largest size.", "series_in_r²SCAN": {"hydrostatic_pressure": {"volume_change_%": [-1.5, 0.0, 1.5], "pressure_GPa": [3.14, 0.0, -2.97], "lowest_form": {"change_in_formation_energy_meV": [375, 0, -363], "mean_distance_from_Si_to_its_1_nearest_O_Å": [1.662, 1.664, 1.666]}, "saddle": {"change_in_formation_energy_meV": [350, 0, -345], "mean_distance_from_Si_to_its_2_nearest_O_Å": [1.797, 1.801, 1.805]}, "barrier_eV": [0.308, 0.334, 0.352]}, "biaxial_strain_on_(0 0 1)": {"strain_%": [-2.0, -1.0, 0.0, 1.0, 2.0], "stress_GPa": [-8.51, -4.3, 0.0, 4.27, 8.45], "volume_change_per_unit_strain": 1.5, "lowest_form": {"change_in_formation_energy_meV": [201, 85, 0, -65, -117], "mean_distance_from_Si_to_its_1_nearest_O_Å": [1.658, 1.661, 1.664, 1.668, 1.671]}, "saddle": {"change_in_formation_energy_meV": [111, 44, 0, -40, -97], "mean_distance_from_Si_to_its_2_nearest_O_Å": [1.772, 1.785, 1.801, 1.819, 1.836]}, "barrier_eV": [0.244, 0.293, 0.334, 0.359, 0.354]}, "uniaxial_stress_along_[1 0 0]": {"strain_%": [-1.0, 0.0, 1.0], "stress_GPa": [-2.09, 0.0, 2.14], "volume_change_per_unit_strain": 0.45, "lowest_form": {"change_in_formation_energy_meV": [74, 0, -61], "mean_distance_from_Si_to_its_1_nearest_O_Å": [1.662, 1.664, 1.666]}, "saddle": {"change_in_formation_energy_meV": [85, 0, -74], "mean_distance_from_Si_to_its_2_nearest_O_Å": [1.797, 1.801, 1.806]}, "barrier_eV": [0.344, 0.334, 0.321]}}, "run_times": ["r²SCAN relaxation and search for lower states of the perfect supercell, in the DFT code (190 atoms): 121 s on 8 vCPUs (AMD EPYC).", "r²SCAN relaxation and search for lower states, in the DFT code (191 atoms): 307 s on 8 vCPUs (AMD EPYC 9755).", "r²SCAN relaxations and searches for lower states under strain of the perfect supercell, in the DFT code, 3 runs (190 atoms): 175 to 450 s each on 8 vCPUs (AMD EPYC).", "r²SCAN relaxations and searches for lower states under strain, in the DFT code (191 atoms): 1,839 s on 8 vCPUs (AMD EPYC 9755).", "r²SCAN saddle search and search for lower states, in the DFT code (191 atoms): 901 s on 8 vCPUs (AMD EPYC 9755).", "r²SCAN saddle searches and searches for lower states under strain, in the DFT code (191 atoms): 2,047 s on 8 vCPUs (AMD EPYC 9755).", "HSE06 relaxation and search for lower states of the perfect supercell, in the DFT code (190 atoms): 25 s on one H200.", "HSE06 relaxation and search for lower states, in the DFT code (191 atoms): 26 s on one H100.", "HSE06 saddle search and search for lower states, in the DFT code (191 atoms): 26 s on one H100.", "PBEsol relaxation and search for lower states of the perfect supercell, in the DFT code (190 atoms): 55 s on 8 vCPUs (AMD EPYC).", "PBEsol relaxation and search for lower states, in the DFT code (191 atoms): 138 s on 8 vCPUs (AMD EPYC 9755).", "PBEsol saddle search and search for lower states, in the DFT code (191 atoms): 120 s on 8 vCPUs (AMD EPYC 9755)."]}